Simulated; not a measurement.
{"property": "core-level binding energies and their shifts (XPS)", "surface": "Ir(111), with a quarter layer of O in fcc hollows (2×2)", "species": "F (fluorine atom), adsorbed whole. It is bonded to 1 Ir of the surface.", "structure_from": "r²SCAN+rVV10 in our DFT code relaxed it, after a search with a learned potential. It's the lowest structure found in which the adsorbate stays whole, and its reactions, which may lead lower, weren't searched for. In that functional it lies at -3.64 eV from the clean slab and the free adsorbate.", "series": ["Core levels after adsorption of single atoms on Ir(111), with a quarter layer of O in fcc hollows (2×2), changing the element", "Core levels after adsorption of the radicals CH3, NH2, OH and F on Ir(111), with a quarter layer of O in fcc hollows (2×2), changing the element", "Core levels after adsorption of F on metals with adsorbed O, changing the metal, with its usual cover of O"], "slab": "The slab was cut from the bulk crystal, with 4 atomic layers. The lowest 2 are held at the bulk's places. Here its cell has 64 Ir, 4 O and F in all, on 1.02 nm², which makes 0.98 of the added species per nm².", "definition": "A binding energy is the energy that takes one electron out of that atom's core shell, with the other electrons relaxed and the nuclei held, as in the main line of an X-ray photoelectron spectrum (XPS). It counts from the Fermi level. For a shift from a gas, the clean face's work function is added. A shift is this line less the other, so that a positive one is a higher binding energy. Its initial-state part is the change in the depth of the shell's Kohn–Sham level without a hole, and its final-state part is the rest, which is negative where the hole is better screened. Satellites, multiplets and vibrations are left out.", "method": "Plane-wave PAW DFT in VASP 6.6.1, in r²SCAN, RPBE and PBEsol, all on that one structure, with a cutoff of 450 eV, real-space projectors, Gaussian smearing of 0.15 eV, a shifted 3×3 mesh, and the Coulomb kernel cut off across the vacuum. The PAW files are Ir, O and F. Each energy is the difference of two self-consistent total energies, with and without the hole (ΔSCF). The hole is spherical and has no spin, and the rest of the core is frozen. The runs have no spin. The electron goes to the Fermi level. Our own classical correction, for a charge and its mirror image with the calculated dipole, takes out the repulsion of the hole's periodic images. Charges are Bader's, from critic2, and count the hole's own. They're only a rough guide to a shift, since a hole makes its atom's basin swell, and the border between two atoms of one element moves easily. So a species' gain of Bader electrons overstates what the hole draws from the slab, most of all where its atom is bonded to the surface. A bond here is a distance within about 0.4 Å of the sum of two covalent radii.", "scale": "The calculation gives only differences, so each functional is made to match one measured line of each element, which no shift depends on: F 1s at 694.31 eV in HF gas (as given by Beach, 1985); Ir 4f7/2 at 60.8 eV from the Fermi level in iridium (as given by the X-Ray Data Booklet).", "known_errors": "Our lab check was on faces of metals, clean and with atoms or small molecules. r²SCAN missed 19 measured shifts of the substrate's own top atoms by 0.07 eV on average, or 20% of their mean size (RPBE by 0.06 eV and PBEsol by 0.06 eV), and by 0.1 at most, and had the right sign in 15 of the 15 of 0.2 eV or more. It missed 34 binding energies by 0.20 eV on average, or 0.05% (RPBE by 0.26 eV and PBEsol by 0.27 eV), and by 0.7 at most. In a change of those from one species or surface to another it missed by 0.29 eV, or 23% of the changes' mean size. That met our own marks. It had no case like this one, with such a species on this sort of substrate, so these values' errors may be larger. On the molecules by which we chose the PAW files, r²SCAN's shifts differed on average from those of all-electron PySCF, whose whole core relaxes, by 0.03 eV for F (3%; 8 molecules; 0.01 eV in the final-state part alone). No all-electron calculation has tested the frozen core of Ir. In tests on Al, Cu or Ru, a line moved by 0.02 eV on average and 0.07 at most with the holes twice as far apart, at the same coverage (6 holes, in PBEsol); by 0.01 eV on average and 0.02 at most with a finer k-mesh (6 holes, in PBEsol); by 0.04 eV on average and 0.14 at most with a cutoff of 600 eV and exact projectors (6 holes, in r²SCAN). At the top of a tall species the holes' distance moved one by 0.11 eV. No thicker slab of a metal was tested. No shift of a surface species from a free molecule was checked against measurements, and such a one also has the error of the face's vacuum level. The lines are for this coverage, and include the field of the species in the other cells. In three PBEsol tests outside metals, a quarter of the coverage moved a line by 0.14 to 0.37 eV, or 14 to 27% of the species' change to the vacuum level. A line also depends on its structure: bonds 0.02 Å shorter moved one molecule's Hf 4f by 0.22 eV.", "substrate": {"about": "Its own lines are of a hole in a supercell of 64 atoms of the bulk crystal, at the slab's calculated lattice. The scales' crystals have lattices of their own, so even a pure metal's line can differ a little from the one that sets its scale.", "binding_energy_eV": {"Ir 4f7/2": {"r²SCAN": 60.81, "RPBE": 60.81, "PBEsol": 60.81}}, "clean_face's_work_function_eV": {"r²SCAN": 5.71, "RPBE": 5.47, "PBEsol": 5.73}, "work_function_with_the_species_in_r²SCAN_eV": 6.12}, "lines": [{"line": "F 1s", "atom": "F1", "which_is": "F, bonded to Ir of the surface", "atoms_like_it_with_itself": 1, "bond_lengths_ang": {"surface Ir": [1.94]}, "height_over_the_clean_face's_outermost_heavy_atom_ang": 0.7, "binding_energy_eV": {"r²SCAN": 681.8, "RPBE": 681.96, "PBEsol": 682.03}, "shifts": [{"from": "free HF's F bonded to H", "eV": {"r²SCAN": -6.8, "RPBE": -6.88, "PBEsol": -6.54}, "initial-state_part_in_r²SCAN_eV": -0.9, "final-state_part_in_r²SCAN_eV": -5.9}], "in_r²SCAN": {"bader_charge_without_and_with_the_hole_e": [-0.57, 0.01], "species'_gain_of_bader_electrons_with_the_hole": 0.42, "correction_for_the_hole's_images_already_included_eV": -0.02}}, {"line": "Ir 4f7/2", "atom": "Ir2", "which_is": "surface Ir bonded to 9 Ir, and to F of the species", "atoms_like_it_with_itself": 1, "bond_lengths_ang": {"Ir": "2.69 to 2.74", "species F": [1.94]}, "height_over_the_clean_face's_outermost_heavy_atom_ang": -1.2, "binding_energy_eV": {"r²SCAN": 60.8, "RPBE": 60.81, "PBEsol": 60.83}, "shifts": [{"from": "the substrate's own line", "eV": {"r²SCAN": 0.0, "RPBE": 0.01, "PBEsol": 0.02}, "initial-state_part_in_r²SCAN_eV": -0.02, "final-state_part_in_r²SCAN_eV": 0.02}], "in_r²SCAN": {"bader_charge_without_and_with_the_hole_e": [0.32, 0.13], "correction_for_the_hole's_images_already_included_eV": 0.0}}], "agreement_of_the_functionals": {"shifts_whose_sign_they_agree_on": 1, "shifts_whose_sign_they_disagree_on": 0, "other_shifts_within_0.1_eV_of_zero_in_one_or_more": 1, "their_mean_span": "0.18 eV, or 5% of the shifts' mean size"}, "clean_face's_top_atoms'_binding_energies_in_r²SCAN_eV": ["Ir bonded to O and 9 Ir, 1.2 Å deep: 60.71", "Ir bonded to 9 Ir, 1.3 Å deep: 60.08", "Ir bonded to 12 Ir, 3.4 Å deep: 60.88"], "structure": {"about": "In Å, with z along the outward normal. The atoms with lines are numbered, and the rest of the species and the slab's nearest atoms follow.", "cell_ang": [[10.844, 0.0, 0.0], [-5.422, 9.391, 0.0], [0.0, 0.0, 19.0]], "atoms": ["F1 0.00 0.00 0.00", "Ir2 0.01 -0.01 -1.94", "Ir 1.36 0.77 -4.13", "Ir 0.01 -1.56 -4.13", "Ir -1.33 0.77 -4.14", "Ir 1.30 2.40 -1.92", "Ir 2.74 -0.08 -1.92", "Ir -1.43 -2.33 -1.92", "Ir 1.44 -2.33 -1.92", "Ir -2.72 -0.09 -1.92", "Ir -1.29 2.40 -1.92", "O -2.70 1.56 -0.74", "O 2.71 1.56 -0.74", "O 0.01 -3.13 -0.74"]}, "run_times": ["the ground state of a slab in VASP, in PBEsol and then RPBE and then r²SCAN (69 atoms): 1,595 s on 16 vCPUs (Intel Xeon).", "a core hole of a slab in VASP, in PBEsol and then RPBE and then r²SCAN, 2 runs (69 atoms): 1,786 to 3,431 s each on 16 vCPUs (AMD EPYC)."]}